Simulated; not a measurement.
{"formula": "InGa3N4", "space_group": "P3m1", "property": "point defect", "of": {"defect": "N on In's site"}, "method": {"name": "r²SCAN supercell at one k-point, searched from several starting structures in PBEsol, corrected for its size, and set against HSE06's band edges", "program": "VASP 6.6.1, with our DFT code for the band edges and the permittivity, and pydefect 0.10.1 for the correction"}, "notes": ["Charges from +2 to −2 were calculated, in a supercell of 72 atoms whose images lie 9.8 Å apart. There, at one mean-value k-point, away from Γ, VASP relaxed 19 defect structures with PBEsol, and then, with r²SCAN, the best at each charge that the defect held. A relaxation stops, often at its first step in the second functional, once it is predicted to gain under 4 meV more in the first or 8 meV in the second, and that gain is counted. One that runs out of steps may have up to 50 meV left. The size correction (after Kumagai and Oba) uses a static permittivity of 10.8 to 11.2 by axis."], "caution": "Some of these results are doubtful; see the notes after them.", "values": {"host_band_gap_eV": 1.86, "stable_charges": [2, 1, 0], "transition_levels": [{"charges": "+2/+1", "above_valence_band_eV": 0.44, "below_conduction_band_eV": 1.42}, {"charges": "+1/0", "above_valence_band_eV": 1.3, "below_conduction_band_eV": 0.56}], "formation_energy_with_fermi_level_at_valence_band_top_eV": {"+2": 2.62, "+1": 3.07, "0": 4.37, "-1": 6.99}, "formation_energy_with_fermi_level_in_mid_gap_eV": 3.99, "growth_for_these_energies": {"chemical_potentials_from_elements_at_0_K_eV": {"N": -0.2, "In": 0.0}, "in_equilibrium_with": ["the phases into which the crystal would decompose, in its place", "elemental In", "solid InN from the Materials Project"]}, "unpaired_electrons": {"+2": 0, "+1": 1, "0": 0}, "capture_of_a_carrier": {"charge_before": 0, "captures": "hole", "zero_phonon_line_eV": 1.3, "relaxation_energy_eV": 0.27, "mean_phonon_energy_meV": 57, "huang_rhys_factor": 4.8, "classical_barrier_to_nonradiative_capture_eV": 0.96, "emission_peak_if_radiative_eV": 1.03, "emission_width_at_300_K_eV": 0.33}}, "structure": {"cell": {"a": 3.267, "c": 10.718}, "sites": [["In", "1a", 0, 0, 0], ["Ga", "1a", 0, 0, 0.4997], ["Ga", "1b", "1/3", "2/3", 0.2605], ["Ga", "1b", "1/3", "2/3", 0.7387], ["N", "1a", 0, 0, 0.2031], ["N", "1a", 0, 0, 0.6814], ["N", "1b", "1/3", "2/3", 0.4422], ["N", "1b", "1/3", "2/3", 0.9181]], "relaxed_in": "r²SCAN", "starting_structure": "a calculated one from the Alexandria database"}, "ground_state": {"method": "r²SCAN", "program": "our DFT code", "energy_above_hull_meV_per_atom": 64, "magnetic_order": "none"}, "notes_on_the_results": {"notes": ["Aligned by the mean electrostatic potential, HSE06's valence-band top lies 0.54 eV below r²SCAN's, and its conduction-band bottom 0.26 eV above r²SCAN's, whose gap is 1.05 eV with the supercell's settings. Unless it is said below, a deep level stays put while those edges move, so its depth changes by that edge's shift.", "At a charge of +2, it has 3 N at 1.36 Å, where In had 4 N at 2.08 to 2.18 Å (of which 1 N is now 2.94 Å away), and lies 0.7 Å off the site. At a charge of +1, with one unpaired electron and 48% of the atoms' spin on one N, it has 3 N at 1.40 Å, where In had 4 N at 2.08 to 2.18 Å (of which 1 N is now 2.92 Å away), and lies 0.7 Å off the site. At a charge of 0, it has 3 N at 1.40 Å, where In had 4 N at 2.08 to 2.18 Å (of which 1 N is now 2.98 Å away), and lies 0.7 Å off the site.", "By these energies the crystal can't form from N₂ at 1000 K and 1 bar (−1.03 eV for N), so, of the growths that its competing phases allow, the one that needs the least of that gas is taken, whether or not it is the best. These energies put the crystal 64 meV per atom above its competing phases of other formulas, so it is taken as level with them, which narrows the chemical potentials' range or fixes them.", "At a charge of 0 the defect can capture a hole from the valence-band top, which frees 1.30 eV. The atoms then move, by 1.3 amu^½ Å in mass-weighted distance, and give 0.27 eV to phonons, so the emission peaks at 1.03 eV. Of that relaxation, 0.13 eV is the correction for the cell's size, mostly for the ions' polarisation beyond it. The motion and its forces are only those within the cell. By the forces that set off that motion, the phonons' mean energy is 57 meV, and so the Huang–Rhys factor is 4.8. That makes the band 0.29 eV wide at half its height in the cold, and 0.33 eV at 300 K. The two states' parabolas cross 0.96 eV up, which is the classical barrier to capture without light. Any error in HSE06's gap passes into these energies. Stiff modes rule the phonons' mean energy, so the Huang–Rhys factor is a lower bound. In our tests in GaN, this method's emission peaks were 0.15 to 0.9 eV too low.", "With the Fermi level at the valence-band top, the formation energy is 9.95 eV at a charge of −2. By these runs that charge is never stable, and in a larger cell the defect may not keep it.", "No growth is in equilibrium with so unstable a crystal. Its own atoms' chemical potentials are on average 0.06 eV higher than those that are used, and one element's may be many times that, which would shift the formation energies, but not the levels.", "At a charge of −1, where it isn't stable, the last carriers may be the band's own, which only so small a cell holds near the defect. The level (+2/+1) lies inside r²SCAN's own valence band, and would leave the gap if it moved with that edge to HSE06's. Only the nearest neighbours are listed, so longer bonds may be left out.", "The remaining notes are on the crystal's structure and ground state.", "At its size, the gap in r²SCAN is typically 20 to 40% too narrow, by our tests, and can be under half the real one."], "on_the_method": {"known_error": "This sort of defect wasn't checked systematically, but donors' levels deeper than 0.1 eV were 0.4 eV from measured ones on average, and anion vacancies' 0.6 eV; formation energies were 0.5 eV off for Schottky and Frenkel pairs, nearly all in halides, and a like calculation of neutral oxygen vacancies was 0.8 eV off."}}, "run_times": {"this_property": ["Our DFT code, r²SCAN single point (8 atoms, 144 k-points): 4 s on 4 vCPUs (AMD EPYC).", "Our DFT code, HSE06 single point (8 atoms, 192 k-points): 21 s on 16 vCPUs (AMD EPYC).", "Our DFT code, r²SCAN single point with band energies (8 atoms, 225 k-points, bands at 4 k-points): 5 s on 4 vCPUs (AMD EPYC).", "Our DFT code, r²SCAN DFPT Γ-point phonons, permittivity and Born charges with their ground state (8 atoms, 225 k-points, 972-point k-mesh for the density and further k-points of its own for the field's response): 68 s on 16 vCPUs (AMD EPYC).", "pydefect, finite-size charge corrections, 20 runs: 2 to 3 s each on 4 vCPUs (AMD EPYC), summing to 46 s.", "Its runs, timed or not, include those on the perfect crystal, and any on an element, but not those behind its hull of competing phases."]}}